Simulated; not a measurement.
{"formula": "BiTa3O9", "space_group": "P2_1/m", "property": "surface energy and band edges", "of": {"face": "(1 0 -1)", "termination": "Bi, with 2 O at 0.13 Å beneath it as cut"}, "method": {"name": "r²SCAN on a slab, with HSE06 for the band edges that are marked so", "program": "dft", "known_error": "In our tests on ten faces, ionisation energies were on average 0.4 eV off in HSE06 and 0.8 in r²SCAN, and up to 1.1 and 1.7 too low (MgO), and seven faces' affinities 0.3 and 0.4 eV off on average, and up to 0.9 and 1.2; the surface energy is untested."}, "notes": ["The band edges are the crystal's own, and leave out the face's states in the gap.", "The cut breaks 5.5 Bi–O (2.46 Å) and 5.5 Ta–O (1.94 Å) bonds per nm², for the two new faces together.", "The slab is bare and stoichiometric. A learned potential (PET-OMat) chose its cut and starting positions, from which r²SCAN relaxed it, with its middle held. A reconstruction may have been missed.", "The remaining notes are on the crystal's structure and ground state.", "With spin–orbit coupling a gap in r²SCAN is usually too narrow, so it needn't be nearer the real one than the gap without."], "values": {"surface_energy_J_per_m2": 0.82, "ionisation_energy_eV": 6.66, "electron_affinity_eV": 3.23, "ionisation_energy_hse06_eV": 7.22, "electron_affinity_hse06_eV": 2.93, "gap_at_face_eV": 3.25, "filled_surface_states_above_valence_top_eV": 0.18, "tensile_surface_stress_averaged_over_directions_N_per_m": 1.2, "outer_atoms_move_out_from_slab_middle_A": {"Bi": -0.11}}, "structure": {"cell": {"a": 5.393, "b": 7.545, "c": 8.25, "beta": 92.55}, "sites": [["Bi", "2e", 0.0409, 0.25, 0.438], ["Ta", "2a", 0, 0, 0], ["Ta", "4f", 0.4729, 0.0062, 0.6995], ["O", "2e", 0.087, 0.25, 0.9838], ["O", "2e", 0.3518, 0.25, 0.6601], ["O", "2e", 0.435, 0.25, 0.3122], ["O", "4f", 0.1573, 0.5563, 0.789], ["O", "4f", 0.2664, 0.537, 0.4681], ["O", "4f", 0.3176, 0.55, 0.1228]], "relaxed_in": "r²SCAN", "starting_structure": "a calculated one from the Alexandria database", "slab": {"atoms": 130, "thickness_A": 23.0, "surface_cell": {"a": 7.55, "b": 9.65, "gamma": 90.0}}}, "ground_state": {"method": "r²SCAN", "program": "dft", "energy_above_hull_meV_per_atom": 11, "magnetic_order": "none"}, "notes_on_the_results": {"notes": ["The values leave out spin–orbit coupling, which takes the crystal's gap from 3.42 to 3.22 eV, and can move both band edges.", "The remaining notes are on the crystal's structure and ground state.", "Without spin–orbit coupling, a wide gap in r²SCAN of an oxide of Bi is typically within about 10% of the measured edge of absorption."]}, "run_times": {"this_property": ["The learned potential PET-OMat, first guess at the structure, which DFT may not use (26 atoms): 19 s on 4 vCPUs (Intel Xeon).", "The learned potential PET-OMat, screening and relaxations of candidate slabs, 4 runs: from 2.8 min (at most 128 atoms, 1 face) to 17 min (at most 128 atoms, 13 faces) on 16 vCPUs (AMD EPYC), summing to 33 min.", "r²SCAN relaxation in a fixed cell (104 atoms, 6 k-points, cell with vacuum, 9 steps): 6 s on one H100 GPU.", "r²SCAN relaxation in a fixed cell, 7 runs (cell with vacuum): from 21 s (52 atoms, 9 k-points, 8 steps) to 3.4 min (156 atoms, 6 k-points, 10 steps) on 16 vCPUs, summing to 11 min.", "r²SCAN single point (104 atoms, 6 k-points, cell with vacuum): 4 s on one H100 GPU.", "r²SCAN single point, 4 runs: from 13 s (26 atoms, 36 k-points) to 50 s (26 atoms, 54 k-points) on 4 vCPUs, summing to 2.0 min.", "r²SCAN single point, 10 runs (cell with vacuum): from 12 s (104 atoms, 2 k-points) to 73 s (156 atoms, 6 k-points) on 16 vCPUs (AMD EPYC), summing to 5.1 min.", "r²SCAN single point with band energies, 4 runs (cell with vacuum): from 55 s (78 atoms, 12 k-points, bands at 22 k-points) to 2.6 min (156 atoms, 6 k-points, bands at 14 k-points) on 16 vCPUs (AMD EPYC), summing to 7.7 min.", "r²SCAN single point with band energies, 2 runs (26 atoms, bands at 1 k-point): 13 s (16 k-points) and 13 s (24 k-points) on 4 vCPUs (AMD EPYC).", "HSE06 single point with band energies (26 atoms, 16 k-points, bands at 3 k-points): 22 s on 16 vCPUs (AMD EPYC).", "HSE06 single point, 4 runs (cell with vacuum): from 77 s (52 atoms, 6 k-points) to 3.1 min (78 atoms, 4 k-points) on 16 vCPUs (AMD EPYC), summing to 8.3 min.", "Together these used 18 vCPU-hours and 9 s of an H100.", "These runs were for 4 cuts of its faces together."]}}